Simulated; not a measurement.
{"formula": "BaNiSbH2", "space_group": "P6_3/mmc", "property": "Bader charges", "method": {"name": "r²SCAN, with Bader's analysis of the density", "program": "our DFT code", "known_error": "In our tests on over 100 crystals, our DFT code's and VASP's mean charges of an element differed by 0.01 e in the median, and by about 0.3 e at most, in perchlorates, where our DFT code's match a calculation with all the electrons."}, "notes": ["A Bader charge is not an oxidation state: in a salt it's usually smaller, and in an alloy it also counts how the atoms share the space.", "Our own script averages the atoms' charges, and gives any maximum of the density on a bond between two like atoms of a non-metal or metalloid to those atoms.", "Electrons between the atoms, as in an electride, count as an atom's unless the density has a maximum there.", "The values leave out spin–orbit coupling."], "structure": {"cell": {"a": 4.489, "c": 9.857}, "sites": [["Ba", "2a", 0, 0, 0], ["Ni", "2c", "1/3", "2/3", 0.25], ["Sb", "2d", "1/3", "2/3", 0.75], ["H", "4f", "1/3", "2/3", 0.0942]], "relaxed_in": "r²SCAN", "starting_structure": "a calculated one, made by putting other elements into a structure from the Materials Project or the Crystallography Open Database and relaxing it with the learned potential PET-OMat"}, "values": {"mean_charges_e": {"Ba": 1.35, "Ni": -0.04, "Sb": -0.48, "H": -0.41}, "mean_basin_volumes_Å3": {"Ba": 25.1, "Ni": 14.7, "Sb": 31.4, "H": 7.4}}, "ground_state": {"method": "r²SCAN", "program": "our DFT code", "energy_above_hull_meV_per_atom": 0, "magnetic_order": "none"}, "run_times": {"this_property": ["Our DFT code, r²SCAN single point with Bader charges (10 atoms, 605 k-points): 18 s on 4 vCPUs (Intel Xeon)."]}}